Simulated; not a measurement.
{"formula": "TaPt8Al2", "space_group": "C2/m", "property": "optical response and colour of a metal", "method": {"name": "r²SCAN", "program": "dft", "known_error": "In our tests on 21 metals, its reflectance near 633 nm missed the measured one by 4 percentage points in the median, but by 19 to 28 in copper, TiN and AuAl₂, and in an earlier test by 38 in VN."}, "notes": ["The spectrum is that of independent particles, without local fields or spin–orbit coupling. The free electrons' damping isn't calculated, but taken as 0.1 eV. The transitions between bands are smeared by 0.1 eV, and their lifetimes, which would smooth peaks and dips, are left out.", "A reflectance is a flat surface's at normal incidence, and the colour is that of its mirror reflection in daylight. They and ε are means over polarisations. The film is free-standing and has that mean ε, and the sunlight is AM1.5G. The sphere is far smaller than the wavelength, and a value for a range is a mean over photon energy.", "The lowest plasmon is taken as the first energy at which ε₁ rises through zero with an ε₂ under 2, or under 5 if that zero is sharp."], "values": {"unscreened_plasma_energy_of_free_electrons_eV": 3.04, "least_unscreened_plasma_energy_over_polarisations_eV": 2.52, "polarisation_of_plasmon_and_onset": "in the direction in which the crystal conducts best", "lowest_plasmon_eV": null, "interband_onset_eV": null, "reflectance_percent": {"450 nm": 55, "550 nm": 55, "633 nm": 55, "650 nm": 55}, "permittivity_at_633_nm": {"ε1": 6.2, "ε2": 27}, "interband_ε2": {"0.5 eV": 86, "0.75 eV": 50, "1 eV": 34, "1.25 eV": 29, "1.5 eV": 28, "2 eV": 26, "3 eV": 21, "5 eV": 7.5}, "colour_CIELAB": {"L*": 79, "a*": 0, "b*": -1, "C*": 1}, "sunlight_absorbed_by_an_opaque_piece_percent": 42, "daylight_through_a_10_nm_film_percent": 17, "width_of_hyperbolic_range_eV": 0.0, "absorption_of_a_small_sphere_in_water_um2_per_um3": {"400 to 700 nm": 10, "700 to 1350 nm": 4.4}, "mean_interband_ε2_from_800_to_2500_nm": 41}, "structure": {"cell": {"a": 13.966, "b": 4.011, "c": 6.324, "beta": 109.93}, "sites": [["Ta", "2a", 0, 0, 0], ["Pt", "4i", 0.1091, 0, 0.4584], ["Pt", "4i", 0.1796, 0, 0.9313], ["Pt", "4i", 0.3544, 0, 0.8017], ["Pt", "4i", 0.4583, 0, 0.2736], ["Al", "4i", 0.2832, 0, 0.3508]], "relaxed_in": "r²SCAN", "starting_structure": "a calculated one from the Alexandria database"}, "ground_state": {"method": "r²SCAN", "program": "dft", "energy_above_hull_meV_per_atom": 73, "magnetic_order": "none"}, "notes_on_the_results": {"notes": ["The free electrons' plasma energy is 3.04 eV (3.3 at 20° from c, 3.2 along b and 2.5 at 40° from a). The plasmon is given for light polarised in the direction in which the crystal conducts best. That polarisation's ε₁ first rises through zero at 1.14 eV, but with an ε₂ of 31 that is too damped to count as a plasmon. That polarisation has no plasmon up to 24 eV.", "For light polarised in the direction in which the crystal conducts best, the ε₂ of the transitions between bands is already over 1 at 0.3 eV, the lowest energy that is looked at, so no onset is given.", "The absorption of a small sphere of it in water has no strong, clear peak between 0.5 and 5 eV, but rises to 69 μm² per μm³ by 5 eV. The sphere's plasmon needs ε₁ near −3.5 and a small ε₂.", "From 5.72 eV to 7.60 eV, ε₁ is negative for one polarisation and positive for another, and that is the widest of several such stretches. But to count as hyperbolic it has to be larger in size than ε₂ in both, and no such range is 0.05 eV wide. Within that stretch it comes nearest at 5.92 eV, where ε is −0.68 + 6.8i nearly perpendicular to the bc plane and 0.44 + 6.9i at 4° from c."]}, "run_times": {"this_property": ["r²SCAN single point with independent-particle optics (11 atoms, 432 k-points, 179 bands, k·p interpolation between the k-points): 2.2 min on 16 vCPUs (Intel Xeon)."]}}